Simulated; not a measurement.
{"formula": "Pd9ZnSb2", "space_group": "P4/mmm", "property": "Mössbauer parameters", "of": {"nucleus": "121Sb"}, "method": {"name": "r²SCAN", "program": "dft", "known_error": "In our tests its isomer shifts missed 16 measured ones by 0.5 mm/s on average, and its quadrupole couplings missed 83 measured ones of various elements, three of them Sb's, by 10% in the median."}, "notes": ["The parameters are for atoms at rest. Velocities are for the γ ray of 37.13 keV. The coupling is eQVzz, for the ground level's tabulated quadrupole moment Q of −543 mb (Stone, IAEA, INDC(NDS)-0833, 2021).", "The isomer shift is against InSb, from the density at the nucleus by a straight line that is fitted to the measured shifts of 16 sites. In our tests that line put InSb itself at +0.47 mm/s, and not at zero. How well it ranks similar crystals hasn't been tested.", "Spin–orbit coupling is left out, which can move the gradients at and beside Sb. In our tests it moved some heavy elements' by next to nothing, and Bi's in Bi₂Se₃ by over half."], "caution": "Some of these results are doubtful; see the notes after them.", "structure": {"cell": {"a": 3.985, "c": 11.828}, "sites": [["Pd", "1a", 0, 0, 0], ["Pd", "2e", 0, 0.5, 0.5], ["Pd", "2g", 0, 0, 0.3337], ["Pd", "4i", 0, 0.5, 0.1602], ["Zn", "1c", 0.5, 0.5, 0], ["Sb", "2h", 0.5, 0.5, 0.3213]], "relaxed_in": "r²SCAN", "starting_structure": "a calculated one from the Alexandria database"}, "values": {"sites": {"Sb": {"isomer_shift_mm_per_s": 0.39, "quadrupole_coupling_mm_per_s": -0.27, "Vzz_1e21_V_per_m2": 0.62, "asymmetry": 0, "Vzz_axis": "along c"}}}, "ground_state": {"method": "r²SCAN", "program": "dft", "energy_above_hull_meV_per_atom": 25, "magnetic_order": "none"}, "notes_on_the_results": {"notes": ["At Sb, a coarser mesh of k-points changes the quadrupole coupling by 0.06 mm/s.", "By Löwdin's projections, Sb's valence shell holds 1.63 s and 3.08 p electrons, of which the p orbital along the axis of Vzz holds 1.03 electrons, and the two across it 1.03 each on average. These counts move charge from anions to cations, so they compare only between sites with like neighbours, and to about 0.03 electron. In our tests an imbalance of under 0.2 electron followed the gradient poorly. In a few test crystals an s electron was worth about −19 mm/s of shift, and a p electron +1."]}, "run_times": {"this_property": ["r²SCAN single point with electric field gradients (12 atoms, 1,014 k-points): 13 s on 16 vCPUs (AMD EPYC).", "r²SCAN single point with electric field gradients (12 atoms, 486 k-points): 31 s on 4 vCPUs (AMD EPYC).", "r²SCAN single point (12 atoms, 486 k-points): 39 s on 4 vCPUs (AMD EPYC).", "Together these used 8.1 vCPU-minutes."]}}